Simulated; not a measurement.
{"formula": "IrBr2Cl2", "space_group": "P2/m", "property": "Mössbauer parameters", "of": {"nucleus": "193Ir"}, "method": {"name": "r²SCAN+rVV10", "program": "dft", "known_error": "These runs use the DFT code's usual PAW data, as the ground state did."}, "notes": ["The hyperfine field rests on the calculated magnetic order, leaves out its orbital and dipolar parts, which can be as large, and isn't given as a value. It has hardly been tested at this nucleus, and may be several times off.", "Spin–orbit coupling is left out, which can move the gradients at and beside Ir. In our tests it moved some heavy elements' by next to nothing, and Bi's in Bi₂Se₃ by over half.", "The gradients are those of the magnetic state, whose order, uneven filling of the orbitals or slight distortion can give a site a gradient or an asymmetry that the structure's symmetry forbids.", "The gradient at Ir depends on how its open d shell is filled, which spin–orbit coupling, left out here, can change. In our tests on four salts of Fe with nearly degenerate d orbitals, the splittings were mostly 1.6 to 3 times too large.", "The remaining notes are on the crystal's structure and ground state.", "Without a U, r²SCAN+rVV10 can turn an insulating oxide or halide with moments into a metal.", "r²SCAN+rVV10 can give a metal moments that are too large, or that the real one lacks, and can choose the wrong order."], "caution": "The crystal's structure or ground state is in some doubt; see the notes after the results.", "values": {"sites": {"Ir": {"isomer_shift_mm_per_s": -1.14, "quadrupole_splitting_mm_per_s": -1.88, "Vzz_1e21_V_per_m2": -12.2, "asymmetry": 0.08, "Vzz_axis": "along its bonds to Br and Cl", "contact_hyperfine_field_T": null}}}, "structure": {"cell": {"a": 5.762, "b": 3.557, "c": 11.917, "beta": 92.77}, "sites": [["Ir", "2m", 0.0186, 0, 0.2577], ["Br", "2m", 0.2612, 0, 0.9015], ["Br", "2n", 0.1959, 0.5, 0.6498], ["Cl", "2m", 0.2944, 0, 0.403], ["Cl", "2n", 0.2222, 0.5, 0.173]], "relaxed_in": "r²SCAN+rVV10", "starting_structure": "a calculated one from the Alexandria database"}, "ground_state": {"method": "r²SCAN+rVV10", "program": "dft", "energy_above_hull_meV_per_atom": 55, "magnetic_order": "antiferromagnetic"}, "notes_on_the_results": {"notes": ["The parameters are for atoms at rest. Velocities are for the γ ray of 73 keV. The splitting has the sign of eQVzz, for the ground level's tabulated quadrupole moment Q of +751 mb (Stone, IAEA, INDC(NDS)-0833, 2021).", "At Ir the calculation gives a contact hyperfine field of size 11.5 T.", "By Löwdin's projections in the DFT code, Ir's d orbitals hold 7.58 electrons, and dxy + dx²−y² − (dxz + dyz)/2 − dz² is +0.08, with z along the axis of Vzz. These counts move charge from anions to cations, so they compare only between sites with like neighbours, and to about 0.03 electron. A positive imbalance makes Vzz more positive, but uneven p orbitals, which aren't counted, often outweigh it.", "The isomer shift is against Ir metal, from the density at the nucleus by a straight line that is fitted to the measured shifts of 7 sites. So few sites make the known error itself unsure, and five of them are complex ions, which we calculated in salts of our own choice.", "The remaining notes are on the crystal's structure and ground state.", "The crystal's relaxation moved far from the starting structure.", "The crystal's relaxation began in space group P-1 with 10 atoms in the primitive cell, and ended within 0.03 Å of the higher symmetry of space group P2/m.", "In its magnetic order, a distortion shifts atoms by up to 0.02 Å, which is averaged out in the structure that is given."]}, "run_times": {"this_property": ["r²SCAN+rVV10 single point with electric field gradients (40 atoms, 108 k-points, spin-polarised): 94 s on 16 vCPUs (Intel Xeon).", "r²SCAN+rVV10 single point with electric field gradients on a coarser k-mesh as a check (40 atoms, 63 k-points, spin-polarised): 80 s on 16 vCPUs (Intel Xeon).", "r²SCAN+rVV10 single point (40 atoms, 108 k-points, spin-polarised): 4.0 min on 16 vCPUs (Intel Xeon).", "Together these used 1.8 vCPU-hours."]}}